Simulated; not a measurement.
{"material": "amorphous Hf₀.₆La₀.₄O₁.₅₄N₀.₁₇ on GaAs", "family": "amorphous insulators on silicon, germanium and other cubic channels", "design": {"channel": "GaAs", "host": "Hf", "guest": "La", "share": 0.4, "nitrogen": 0.1}, "what": "one periodic stack of amorphous Hf₀.₆La₀.₄O₁.₅₄N₀.₁₇ and GaAs(001), with two interfaces", "formula": "Ga48Hf27La18As40N8O81", "method": "A stack is periodic, with two abrupt interfaces on GaAs(001), and has no native oxide, interlayer, hydrogen or fixed charge. Both of the channel's faces end in Ga. The insulator has just enough extra anions to take the electrons of the faces' cut bonds. The insulator was melted and quenched between the faces by the learned potential PET-MAD, with every mass set to 25 u, under restraints that keep the channel whole, its back bonds free of anions, the anions apart and the film unpolarised. Then r²SCAN relaxed it for up to about eight steps at one k-point, with the channel's inner planes held, and lined up the two sides by the potentials at their atoms. The insulator's edges are medians over 6 cells of the glass alone, which PET-MAD quenched and r²SCAN relaxed. They are from PBE0 with 1/ε∞ of exact exchange, in one snapshot of PET-MAD's zero-point and 300 K vibrations. The channel's edges are HSE06's at r²SCAN's lattice, with the valence edge raised as spin–orbit coupling raises r²SCAN's. The code is our DFT code, but for the channel's lattice and spin–orbit shift and the glass's ε∞, which are VASP's.", "check_against_measurements": {"summary": "This method failed its check, against internal photoemission from one group on 12 channels and photoemission from seven groups on silicon. Between channels, a change in the insulator's conduction edge over the channel's valence edge was 0.68 eV off (root mean square), where 0.5 was allowed and predicting no change gives 0.70. A change of insulator was 0.69 eV off for electrons, against 0.64, and 0.87 for holes, against 0.92. Without silica, both were about twice as far off as predicting no change. Against internal photoemission, the conduction edges of insulators other than silica lay 0.5 eV too low on silicon, on average, and 0.5 eV too high on germanium. Barriers for holes were 0.7 eV too high on average, and Al₂O₃'s and HfO₂'s on silicon 0.9 to 2.3 eV too high. Nine of the alloy channels weren't compared, SiGe among them. The channel's gap, which the barrier for electrons subtracts, is unchecked, as are the density, the permittivity and the bonds.", "properties": {}}, "caveats": ["The potential feels no long-range field, and it sets where the ions near the interface end up, and so the interface's dipole. Melting eight pairs again in r²SCAN moved their mean barriers by up to 0.7 eV, and the standard errors leave that out.", "A stack has a gap if r²SCAN gives it over 0.3 eV at its one k-point. The others are averaged in, and the mean is unsound if they are the majority.", "By our own rule, a cell is partly crystallised if its cations' strongest Bragg peak is over half a perfect crystal's. Glassy ones have 0.15 to 0.4 of it, and some lie between.", "The hybrid's gaps of these glasses can miss those of real films by about 2 eV either way. Silica's is 9.9 eV against a measured 8.9 (Afanas'ev and Stesmans, 2000)."], "this_stack": {"electron_barrier_ev": 1.811, "hole_barrier_ev": 1.8, "r2scan_gap_at_one_k_point_ev": 1.773}, "mean_of_all_stacks": {"electron_barrier_ev": 1.958, "hole_barrier_ev": 1.652, "percent_with_a_gap": 90.0}, "partly_crystallised": false, "strongest_bragg_peak_of_the_cations": 0.214, "mean_atom_of_the_channel_faces": {"bonds_to_insulator_anions": 1.938, "bonds_to_insulator_cations": 0.125, "bonds_along_the_face": 0.0, "share_with_under_four_bonds": 0.125}, "largest_force_left_ev_angstrom": 0.056, "quench_ps": 14.1, "structure_from_learned_potential": {"lattice_angstrom": [[11.336, 0.0, 0.0], [0.0, 11.336, 0.0], [0.0, 0.0, 32.48]], "sites_fractional": [["Ga", 0.0148, 0.0152, 0.4416], ["Ga", 0.2207, 0.2062, 0.4257], ["Ga", 0.011, 0.4977, 0.4295], ["Ga", 0.2154, 0.7141, 0.4388], ["Ga", 0.514, 0.9833, 0.4469], ["Ga", 0.783, 0.3063, 0.4361], ["Ga", 0.5142, 0.5207, 0.4343], ["Ga", 0.734, 0.7179, 0.4317], ["As", 0.133, 0.3681, 0.3893], ["As", 0.3853, 0.1068, 0.3961], ["As", 0.1228, 0.8741, 0.396], ["As", 0.3688, 0.6275, 0.3936], ["As", 0.6277, 0.3817, 0.3902], ["As", 0.8735, 0.1314, 0.3997], ["As", 0.6308, 0.8772, 0.3946], ["As", 0.8825, 0.6243, 0.3891], ["Ga", 0.9959, 0.2457, 0.3492], ["Ga", 0.2497, 0.9942, 0.3498], ["Ga", 0.003, 0.7562, 0.3485], ["Ga", 0.256, 0.5025, 0.348], ["Ga", 0.502, 0.2483, 0.35], ["Ga", 0.7522, 0.005, 0.3509], ["Ga", 0.4982, 0.7533, 0.3506], ["Ga", 0.7522, 0.5019, 0.3468], ["As", 0.125, 0.125, 0.3054], ["As", 0.375, 0.375, 0.3054], ["As", 0.125, 0.625, 0.3054], ["As", 0.375, 0.875, 0.3054], ["As", 0.625, 0.125, 0.3054], ["As", 0.875, 0.375, 0.3054], ["As", 0.625, 0.625, 0.3054], ["As", 0.875, 0.875, 0.3054], ["Ga", 0.0, 0.0, 0.2618], ["Ga", 0.25, 0.25, 0.2618], ["Ga", 0.0, 0.5, 0.2618], ["Ga", 0.25, 0.75, 0.2618], ["Ga", 0.5, 0.0, 0.2618], ["Ga", 0.75, 0.25, 0.2618], ["Ga", 0.5, 0.5, 0.2618], ["Ga", 0.75, 0.75, 0.2618], ["As", 0.125, 0.375, 0.2181], ["As", 0.375, 0.125, 0.2181], ["As", 0.125, 0.875, 0.2181], ["As", 0.375, 0.625, 0.2181], ["As", 0.625, 0.375, 0.2181], ["As", 0.875, 0.125, 0.2181], ["As", 0.625, 0.875, 0.2181], ["As", 0.875, 0.625, 0.2181], ["Ga", 0.0, 0.25, 0.1745], ["Ga", 0.25, 0.0, 0.1745], ["Ga", 0.0, 0.75, 0.1745], ["Ga", 0.25, 0.5, 0.1745], ["Ga", 0.5, 0.25, 0.1745], ["Ga", 0.75, 0.0, 0.1745], ["Ga", 0.5, 0.75, 0.1745], ["Ga", 0.75, 0.5, 0.1745], ["As", 0.125, 0.125, 0.1309], ["As", 0.375, 0.375, 0.1309], ["As", 0.125, 0.625, 0.1309], ["As", 0.375, 0.875, 0.1309], ["As", 0.625, 0.125, 0.1309], ["As", 0.875, 0.375, 0.1309], ["As", 0.625, 0.625, 0.1309], ["As", 0.875, 0.875, 0.1309], ["Ga", 0.0003, 0.9974, 0.0862], ["Ga", 0.2467, 0.2522, 0.0869], ["Ga", 0.0067, 0.4956, 0.086], ["Ga", 0.2544, 0.7443, 0.0853], ["Ga", 0.5001, 0.0002, 0.0868], ["Ga", 0.7519, 0.2504, 0.0907], ["Ga", 0.4998, 0.5052, 0.0863], ["Ga", 0.7464, 0.7545, 0.0857], ["As", 0.1352, 0.376, 0.0395], ["As", 0.383, 0.1354, 0.0436], ["As", 0.1341, 0.8776, 0.0381], ["As", 0.3738, 0.6167, 0.0385], ["As", 0.637, 0.3775, 0.0477], ["As", 0.8706, 0.128, 0.0471], ["As", 0.6205, 0.8796, 0.0401], ["As", 0.8761, 0.6249, 0.0409], ["Ga", 0.9819, 0.2586, 0.0029], ["Ga", 0.2816, 0.0014, 0.9984], ["Ga", 0.038, 0.7126, 0.0027], ["Ga", 0.3174, 0.4358, 0.9888], ["Ga", 0.531, 0.2491, 0.0013], ["Ga", 0.7247, 0.0394, 0.0015], ["Ga", 0.477, 0.7677, 0.9962], ["Ga", 0.7753, 0.469, 0.0001], ["La", 0.8993, 0.9908, 0.7207], ["O", 0.4012, 0.358, 0.6289], ["O", 0.1374, 0.171, 0.7951], ["O", 0.5878, 0.6704, 0.7163], ["La", 0.5457, 0.0097, 0.7624], ["Hf", 0.1514, 0.51, 0.9255], ["Hf", 0.0411, 0.6983, 0.7772], ["O", 0.0129, 0.4662, 0.5358], ["O", 0.8795, 0.289, 0.7024], ["Hf", 0.4547, 0.3339, 0.6867], ["O", 0.8674, 0.6502, 0.5599], ["N", 0.6317, 0.3295, 0.6681], ["O", 0.5505, 0.1135, 0.4788], ["O", 0.6724, 0.8593, 0.5526], ["O", 0.7773, 0.7626, 0.4871], ["O", 0.1125, 0.5921, 0.4597], ["O", 0.7168, 0.1545, 0.7526], ["Hf", 0.9167, 0.0403, 0.9191], ["La", 0.0629, 0.2677, 0.5429], ["Hf", 0.5343, 0.5325, 0.7548], ["O", 0.8939, 0.6287, 0.8833], ["O", 0.4496, 0.1016, 0.6138], ["O", 0.7244, 0.4943, 0.7329], ["O", 0.1317, 0.126, 0.463], ["O", 0.6649, 0.9374, 0.9085], ["N", 0.8691, 0.6746, 0.7902], ["O", 0.0542, 0.6338, 0.9543], ["O", 0.1628, 0.8313, 0.9134], ["O", 0.4609, 0.0198, 0.8912], ["Hf", 0.6155, 0.1098, 0.9105], ["N", 0.6221, 0.1412, 0.9714], ["O", 0.3814, 0.5442, 0.7861], ["O", 0.3365, 0.6843, 0.5988], ["O", 0.3923, 0.1484, 0.7896], ["La", 0.5313, 0.5235, 0.9219], ["O", 0.9349, 0.0885, 0.6573], ["O", 0.0091, 0.1642, 0.9541], ["O", 0.9976, 0.9376, 0.49], ["O", 0.7918, 0.1503, 0.896], ["O", 0.0259, 0.8525, 0.6401], ["Hf", 0.2152, 0.8642, 0.719], ["N", 0.0923, 0.8064, 0.8248], ["N", 0.6218, 0.623, 0.4581], ["O", 0.1786, 0.0453, 0.697], ["N", 0.0773, 0.6113, 0.6155], ["La", 0.8878, 0.8489, 0.5441], ["O", 0.1288, 0.5439, 0.7913], ["O", 0.2096, 0.3428, 0.9537], ["O", 0.2583, 0.255, 0.8691], ["O", 0.2325, 0.3564, 0.5548], ["La", 0.0453, 0.3642, 0.6767], ["O", 0.4608, 0.3725, 0.9722], ["O", 0.526, 0.2341, 0.8784], ["O", 0.6998, 0.3285, 0.4866], ["Hf", 0.5581, 0.8788, 0.8592], ["O", 0.2157, 0.7371, 0.6735], ["O", 0.6304, 0.6326, 0.7944], ["N", 0.22, 0.3381, 0.7336], ["O", 0.9012, 0.4051, 0.4572], ["O", 0.2434, 0.7205, 0.7545], ["Hf", 0.337, 0.0491, 0.6558], ["O", 0.6018, 0.6026, 0.637], ["O", 0.0346, 0.813, 0.7266], ["La", 0.7565, 0.7755, 0.9365], ["O", 0.4108, 0.793, 0.8821], ["La", 0.5629, 0.461, 0.5892], ["Hf", 0.243, 0.5147, 0.7424], ["Hf", 0.7358, 0.7274, 0.7518], ["O", 0.1112, 0.7885, 0.554], ["Hf", 0.7612, 0.6164, 0.8405], ["O", 0.0421, 0.0955, 0.8755], ["O", 0.246, 0.0695, 0.9454], ["O", 0.2237, 0.9698, 0.7709], ["Hf", 0.9361, 0.5148, 0.5928], ["La", 0.5657, 0.0344, 0.5549], ["O", 0.4936, 0.8825, 0.4913], ["La", 0.3139, 0.7185, 0.8221], ["La", 0.795, 0.2377, 0.6214], ["O", 0.2586, 0.7558, 0.4904], ["O", 0.3825, 0.906, 0.6932], ["O", 0.3154, 0.5438, 0.9431], ["O", 0.9516, 0.0198, 0.7884], ["O", 0.3976, 0.1662, 0.7019], ["O", 0.9208, 0.8748, 0.8969], ["O", 0.4813, 0.8519, 0.8034], ["Hf", 0.0411, 0.7445, 0.8817], ["Hf", 0.5347, 0.2828, 0.492], ["O", 0.3047, 0.1123, 0.5408], ["O", 0.0396, 0.0515, 0.5695], ["La", 0.8418, 0.3825, 0.9032], ["Hf", 0.1823, 0.7627, 0.6108], ["Hf", 0.3886, 0.1503, 0.8515], ["O", 0.4982, 0.2797, 0.5509], ["O", 0.7664, 0.4229, 0.5767], ["Hf", 0.7319, 0.5705, 0.6761], ["O", 0.7162, 0.5092, 0.9493], ["Hf", 0.0055, 0.6723, 0.6711], ["Hf", 0.3369, 0.2358, 0.5829], ["O", 0.0566, 0.3718, 0.8972], ["O", 0.4043, 0.5134, 0.7041], ["La", 0.0908, 0.3558, 0.8238], ["O", 0.5638, 0.703, 0.9541], ["O", 0.7252, 0.8998, 0.7481], ["N", 0.8902, 0.5233, 0.6552], ["O", 0.6232, 0.0304, 0.8293], ["Hf", 0.6048, 0.7498, 0.5094], ["O", 0.6672, 0.7376, 0.8695], ["O", 0.8957, 0.3195, 0.8307], ["O", 0.6918, 0.4756, 0.8662], ["La", 0.7871, 0.5224, 0.509], ["Hf", 0.1114, 0.9998, 0.8203], ["La", 0.1971, 0.9468, 0.5182], ["O", 0.4399, 0.4069, 0.467], ["Hf", 0.0758, 0.0275, 0.6272], ["Hf", 0.7161, 0.3149, 0.7232], ["O", 0.2635, 0.0078, 0.8571], ["Hf", 0.1558, 0.2094, 0.9185], ["O", 0.8339, 0.9621, 0.9671], ["O", 0.7291, 0.1166, 0.5752], ["O", 0.9857, 0.329, 0.606], ["La", 0.1837, 0.5897, 0.5306], ["La", 0.8096, 0.1403, 0.8182], ["O", 0.8878, 0.3687, 0.9769], ["O", 0.1589, 0.5998, 0.8745], ["Hf", 0.2529, 0.1603, 0.7484], ["O", 0.2134, 0.1672, 0.6262], ["O", 0.0864, 0.5601, 0.7108], ["O", 0.242, 0.9367, 0.6183], ["O", 0.5922, 0.6008, 0.5407], ["O", 0.3739, 0.8829, 0.9719], ["O", 0.8242, 0.7152, 0.696], ["Hf", 0.3105, 0.9163, 0.9117], ["O", 0.5404, 0.3572, 0.7458], ["La", 0.4309, 0.6985, 0.6623]]}, "structure_after_r2scan": {"lattice_angstrom": [[11.336, 0.0, 0.0], [0.0, 11.336, 0.0], [0.0, 0.0, 32.48]], "sites_fractional": [["Ga", 0.0102, 0.0168, 0.4417], ["Ga", 0.2188, 0.2079, 0.4277], ["Ga", 0.0072, 0.4962, 0.4298], ["Ga", 0.2116, 0.7125, 0.4399], ["Ga", 0.5075, 0.9824, 0.4459], ["Ga", 0.7796, 0.3048, 0.4358], ["Ga", 0.5116, 0.5152, 0.4337], ["Ga", 0.728, 0.7193, 0.4316], ["As", 0.1312, 0.3677, 0.3897], ["As", 0.3806, 0.1067, 0.3961], ["As", 0.1204, 0.8742, 0.3967], ["As", 0.366, 0.627, 0.3944], ["As", 0.6274, 0.3806, 0.3892], ["As", 0.8713, 0.1317, 0.3993], ["As", 0.6277, 0.8775, 0.394], ["As", 0.8792, 0.6256, 0.3899], ["Ga", 0.9954, 0.245, 0.3494], ["Ga", 0.2468, 0.9926, 0.3501], ["Ga", 0.0019, 0.7551, 0.3489], ["Ga", 0.2549, 0.5017, 0.3484], ["Ga", 0.5003, 0.247, 0.3501], ["Ga", 0.7516, 0.0039, 0.3508], ["Ga", 0.4963, 0.7515, 0.3509], ["Ga", 0.7524, 0.5023, 0.3469], ["As", 0.125, 0.125, 0.3054], ["As", 0.375, 0.375, 0.3054], ["As", 0.125, 0.625, 0.3054], ["As", 0.375, 0.875, 0.3054], ["As", 0.625, 0.125, 0.3054], ["As", 0.875, 0.375, 0.3054], ["As", 0.625, 0.625, 0.3054], ["As", 0.875, 0.875, 0.3054], ["Ga", 0.0, 0.0, 0.2618], ["Ga", 0.25, 0.25, 0.2618], ["Ga", 0.0, 0.5, 0.2618], ["Ga", 0.25, 0.75, 0.2618], ["Ga", 0.5, 0.0, 0.2618], ["Ga", 0.75, 0.25, 0.2618], ["Ga", 0.5, 0.5, 0.2618], ["Ga", 0.75, 0.75, 0.2618], ["As", 0.125, 0.375, 0.2181], ["As", 0.375, 0.125, 0.2181], ["As", 0.125, 0.875, 0.2181], ["As", 0.375, 0.625, 0.2181], ["As", 0.625, 0.375, 0.2181], ["As", 0.875, 0.125, 0.2181], ["As", 0.625, 0.875, 0.2181], ["As", 0.875, 0.625, 0.2181], ["Ga", 0.0, 0.25, 0.1745], ["Ga", 0.25, 0.0, 0.1745], ["Ga", 0.0, 0.75, 0.1745], ["Ga", 0.25, 0.5, 0.1745], ["Ga", 0.5, 0.25, 0.1745], ["Ga", 0.75, 0.0, 0.1745], ["Ga", 0.5, 0.75, 0.1745], ["Ga", 0.75, 0.5, 0.1745], ["As", 0.125, 0.125, 0.1309], ["As", 0.375, 0.375, 0.1309], ["As", 0.125, 0.625, 0.1309], ["As", 0.375, 0.875, 0.1309], ["As", 0.625, 0.125, 0.1309], ["As", 0.875, 0.375, 0.1309], ["As", 0.625, 0.625, 0.1309], ["As", 0.875, 0.875, 0.1309], ["Ga", 0.9992, 0.9977, 0.0862], ["Ga", 0.2458, 0.2525, 0.0872], ["Ga", 0.0063, 0.496, 0.0862], ["Ga", 0.2532, 0.7452, 0.0851], ["Ga", 0.4985, 0.0009, 0.0871], ["Ga", 0.7508, 0.2511, 0.0904], ["Ga", 0.4976, 0.507, 0.0862], ["Ga", 0.7445, 0.7556, 0.0859], ["As", 0.1312, 0.3735, 0.0397], ["As", 0.3801, 0.1353, 0.0442], ["As", 0.1311, 0.8792, 0.0385], ["As", 0.3692, 0.6168, 0.0384], ["As", 0.6334, 0.3783, 0.0482], ["As", 0.8667, 0.1255, 0.047], ["As", 0.6159, 0.8788, 0.0405], ["As", 0.873, 0.625, 0.0425], ["Ga", 0.9752, 0.2583, 0.003], ["Ga", 0.2758, 0.0041, 0.9986], ["Ga", 0.0312, 0.7157, 0.0038], ["Ga", 0.3077, 0.4346, 0.9888], ["Ga", 0.5255, 0.2492, 0.0024], ["Ga", 0.7186, 0.0373, 0.0017], ["Ga", 0.4689, 0.7709, 0.9962], ["Ga", 0.7721, 0.4717, 0.0013], ["La", 0.8837, 0.9885, 0.7205], ["O", 0.3895, 0.355, 0.628], ["O", 0.1229, 0.1719, 0.7951], ["O", 0.5669, 0.6687, 0.717], ["La", 0.5288, 0.0096, 0.7622], ["Hf", 0.1442, 0.5126, 0.9254], ["Hf", 0.0241, 0.6996, 0.777], ["O", 0.0017, 0.4684, 0.5361], ["O", 0.8619, 0.2902, 0.7061], ["Hf", 0.4382, 0.3384, 0.6864], ["O", 0.8532, 0.6491, 0.5587], ["N", 0.6196, 0.3454, 0.6686], ["O", 0.5449, 0.1104, 0.4789], ["O", 0.6557, 0.8539, 0.5525], ["O", 0.766, 0.7648, 0.4868], ["O", 0.1085, 0.5911, 0.4596], ["O", 0.6938, 0.1555, 0.7532], ["Hf", 0.9057, 0.0424, 0.919], ["La", 0.0468, 0.2669, 0.5417], ["Hf", 0.5146, 0.5339, 0.7557], ["O", 0.8799, 0.6321, 0.8841], ["O", 0.4422, 0.0966, 0.6157], ["O", 0.7087, 0.4964, 0.7348], ["O", 0.1262, 0.1277, 0.464], ["O", 0.6527, 0.9387, 0.9086], ["N", 0.8518, 0.6784, 0.7906], ["O", 0.049, 0.6298, 0.9572], ["O", 0.1462, 0.8351, 0.9143], ["O", 0.4472, 0.0205, 0.8927], ["Hf", 0.6031, 0.1102, 0.9112], ["N", 0.6158, 0.1412, 0.9722], ["O", 0.3616, 0.5466, 0.7863], ["O", 0.3147, 0.6853, 0.5979], ["O", 0.3774, 0.1488, 0.7899], ["La", 0.5248, 0.5231, 0.9241], ["O", 0.9225, 0.0958, 0.658], ["O", 0.9988, 0.1648, 0.9543], ["O", 0.9863, 0.9421, 0.4902], ["O", 0.7797, 0.1514, 0.8962], ["O", 0.0076, 0.8577, 0.6401], ["Hf", 0.199, 0.8655, 0.7191], ["N", 0.0789, 0.8074, 0.8245], ["N", 0.6201, 0.6178, 0.4575], ["O", 0.1637, 0.0469, 0.6975], ["N", 0.0575, 0.6145, 0.616], ["La", 0.8739, 0.8491, 0.5441], ["O", 0.1091, 0.5441, 0.7915], ["O", 0.2014, 0.3437, 0.9535], ["O", 0.2476, 0.2539, 0.869], ["O", 0.2228, 0.3448, 0.5527], ["La", 0.0254, 0.3625, 0.6785], ["O", 0.4528, 0.372, 0.9737], ["O", 0.5138, 0.234, 0.8794], ["O", 0.6959, 0.3233, 0.4862], ["Hf", 0.5429, 0.8799, 0.8599], ["O", 0.2003, 0.7382, 0.6737], ["O", 0.6145, 0.6284, 0.7954], ["N", 0.2006, 0.3388, 0.7341], ["O", 0.8979, 0.4021, 0.457], ["O", 0.2234, 0.7212, 0.7545], ["Hf", 0.3252, 0.0496, 0.6566], ["O", 0.5849, 0.6062, 0.6365], ["O", 0.0169, 0.8142, 0.7264], ["La", 0.7478, 0.775, 0.9355], ["O", 0.3955, 0.7943, 0.8827], ["La", 0.55, 0.4614, 0.5887], ["Hf", 0.2239, 0.516, 0.7425], ["Hf", 0.7174, 0.7248, 0.7513], ["O", 0.0954, 0.7912, 0.5541], ["Hf", 0.7462, 0.6176, 0.8408], ["O", 0.0312, 0.0976, 0.8757], ["O", 0.2363, 0.0725, 0.9464], ["O", 0.209, 0.9701, 0.7713], ["Hf", 0.9205, 0.5137, 0.593], ["La", 0.5489, 0.0296, 0.5546], ["O", 0.4838, 0.8788, 0.4889], ["La", 0.297, 0.7228, 0.8222], ["La", 0.78, 0.2366, 0.6205], ["O", 0.2514, 0.7549, 0.4919], ["O", 0.3691, 0.9069, 0.6948], ["O", 0.3088, 0.5432, 0.9432], ["O", 0.936, 0.0219, 0.7886], ["O", 0.3831, 0.1698, 0.7021], ["O", 0.909, 0.8782, 0.8959], ["O", 0.468, 0.8509, 0.804], ["Hf", 0.0278, 0.7472, 0.8811], ["Hf", 0.5308, 0.2785, 0.492], ["O", 0.3126, 0.0973, 0.542], ["O", 0.029, 0.0596, 0.5702], ["La", 0.8325, 0.3841, 0.9036], ["Hf", 0.1629, 0.7656, 0.6118], ["Hf", 0.3777, 0.1494, 0.8517], ["O", 0.4901, 0.2766, 0.5508], ["O", 0.7526, 0.4215, 0.5758], ["Hf", 0.7116, 0.5626, 0.6761], ["O", 0.7116, 0.5148, 0.9512], ["Hf", 0.9843, 0.6714, 0.6715], ["Hf", 0.3284, 0.2308, 0.5822], ["O", 0.0473, 0.3748, 0.8975], ["O", 0.3834, 0.5133, 0.7038], ["La", 0.0774, 0.3554, 0.8237], ["O", 0.5549, 0.7062, 0.9544], ["O", 0.7074, 0.8978, 0.7465], ["N", 0.872, 0.5219, 0.6553], ["O", 0.6049, 0.0329, 0.8301], ["Hf", 0.5926, 0.7471, 0.5084], ["O", 0.6539, 0.7396, 0.8692], ["O", 0.881, 0.3208, 0.832], ["O", 0.6778, 0.4779, 0.8685], ["La", 0.7774, 0.5217, 0.5078], ["Hf", 0.0972, 0.003, 0.8203], ["La", 0.1877, 0.9462, 0.5183], ["O", 0.4368, 0.3981, 0.465], ["Hf", 0.063, 0.0325, 0.628], ["Hf", 0.6975, 0.3183, 0.7248], ["O", 0.2512, 0.0074, 0.8572], ["Hf", 0.1452, 0.2112, 0.9185], ["O", 0.8266, 0.96, 0.9672], ["O", 0.7152, 0.1105, 0.5761], ["O", 0.9706, 0.3298, 0.6063], ["La", 0.1702, 0.5928, 0.5324], ["La", 0.7917, 0.1417, 0.8182], ["O", 0.8807, 0.369, 0.9782], ["O", 0.1499, 0.6055, 0.8751], ["Hf", 0.2382, 0.1614, 0.7483], ["O", 0.205, 0.1668, 0.6261], ["O", 0.0691, 0.5603, 0.7105], ["O", 0.2269, 0.937, 0.62], ["O", 0.5732, 0.5965, 0.5384], ["O", 0.3646, 0.8845, 0.9722], ["O", 0.8047, 0.7104, 0.6962], ["Hf", 0.296, 0.9174, 0.9121], ["O", 0.5214, 0.3589, 0.746], ["La", 0.4129, 0.6991, 0.6623]]}, "definitions": "The barrier for holes is the channel's valence edge less the insulator's, and that for electrons is the insulator's conduction edge less the channel's. By our own rule, the glass's valence edge passes over one filled level for every 20 anions, which in oxides usually puts it 0.2 to 0.7 eV under the highest, and with nitrogen can put it further. Its conduction edge passes over up to as many empty levels that are spread over fewer than ten atoms.", "run_times": ["r²SCAN and HSE06 on the channel's crystal in our DFT code (8 atoms): 46 s on 16 vCPUs (Intel Xeon).", "melt, quench and vibrations of the glass with PET-MAD, 6 runs (95 atoms): 2,082 to 2,188 s each on 4 vCPUs (AMD EPYC).", "r²SCAN relaxation of the glass in our DFT code, 6 runs (95 atoms): 188 to 1,425 s each on 16 vCPUs (AMD EPYC, Intel Xeon).", "levels of the glass in our DFT code, once with HSE06 and twice with dielectric-dependent PBE0, 6 runs (95 atoms): 432 to 1,003 s each on 16 vCPUs (AMD EPYC, Intel Xeon).", "melt and quench of the insulator on the channel with PET-MAD, 10 runs (222 atoms): 527 to 1,521 s each on 16 vCPUs (AMD EPYC, Intel Xeon).", "r²SCAN relaxation of the stack in our DFT code, 10 runs (222 atoms): 292 to 665 s each on 16 vCPUs (AMD EPYC, Intel Xeon)."]}